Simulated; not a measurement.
{"formula": "BaAgAl6", "space_group": "P4/mmm", "property": "optical response and colour of a metal", "method": {"name": "r²SCAN", "program": "dft", "known_error": "In our tests on 21 metals, its reflectance near 633 nm missed the measured one by 4 percentage points in the median, but by 19 to 28 in copper, TiN and AuAl₂, and in an earlier test by 38 in VN."}, "notes": ["The spectrum is that of independent particles, without local fields or spin–orbit coupling. The free electrons' damping isn't calculated, but taken as 0.1 eV. The transitions between bands are smeared by 0.1 eV, and their lifetimes, which would smooth peaks and dips, are left out.", "A reflectance is a flat surface's at normal incidence, and the colour is that of its mirror reflection in daylight. They and ε are means over polarisations. The film is free-standing and has that mean ε, and the sunlight is AM1.5G. The sphere is far smaller than the wavelength, and a value for a range is a mean over photon energy. The dip is the lowest clear local minimum from 390 to 750 nm, and its place is only rough.", "The lowest plasmon is taken as the first energy at which ε₁ rises through zero with an ε₂ under 2, or under 5 if that zero is sharp. The strongest peak of energy loss can lie far higher. Over 8 eV ε₁ often grazes zero, so the plasmon can be many eV wide, and another zero could have counted. Its energy hasn't been tested against measurement."], "structure": {"cell": {"a": 4.527, "c": 8.403}, "sites": [["Ba", "1a", 0, 0, 0], ["Ag", "1b", 0, 0, 0.5], ["Al", "2h", 0.5, 0.5, 0.1579], ["Al", "4i", 0, 0.5, 0.3328]], "relaxed_in": "r²SCAN", "starting_structure": "a guess, made by putting other elements into a known structure and scaling its cell"}, "values": {"unscreened_plasma_energy_of_free_electrons_eV": 4.48, "least_unscreened_plasma_energy_over_polarisations_eV": 3.1, "polarisation_of_plasmon_and_onset": "across c", "lowest_plasmon_eV": 12.36, "interband_onset_eV": null, "reflectance_percent": {"450 nm": 62, "550 nm": 58, "633 nm": 54, "650 nm": 54}, "permittivity_at_633_nm": {"ε1": 7.0, "ε2": 26}, "dip_in_reflectance": {"wavelength_nm": 750, "reflectance_percent": 48}, "interband_ε2": {"0.5 eV": 56, "0.75 eV": 32, "1 eV": 24, "1.25 eV": 25, "1.5 eV": 19, "2 eV": 26, "3 eV": 22, "5 eV": 3.5}, "colour_CIELAB": {"L*": 80, "a*": -1, "b*": -4, "C*": 4}, "sunlight_absorbed_by_an_opaque_piece_percent": 40, "daylight_through_a_10_nm_film_percent": 16, "width_of_hyperbolic_range_eV": 0.0, "absorption_of_a_small_sphere_in_water_um2_per_um3": {"400 to 700 nm": 9.6, "700 to 1350 nm": 5.7}, "mean_interband_ε2_from_800_to_2500_nm": 28}, "ground_state": {"method": "r²SCAN", "program": "dft", "energy_above_hull_meV_per_atom": 9, "magnetic_order": "none"}, "notes_on_the_results": {"notes": ["The free electrons' plasma energy is 4.48 eV (5.0 across c and 3.1 along c). The plasmon is given for light polarised across c, where the crystal conducts best. That polarisation's ε₁ first rises through zero at 1.58 eV, but with an ε₂ of 17 that is too damped to count as a plasmon. The lowest zero that is sharp, or has little loss, is the plasmon at 12.36 eV.", "Up to 8 eV, the mean ε₂ of the transitions between bands has a local peak of 27 at 2.2 eV. For light polarised across c, the ε₂ of the transitions between bands is already over 1 at 0.3 eV, the lowest energy that is looked at, so no onset is given. A clear window, in which it stays under 1 just above the plasmon, is looked for only where the plasmon lies under 5 eV.", "At 633 nm, depending on the polarisation, it reflects 56% across c and 52% along c, a contrast of 4 points.", "Between 0.5 and 5 eV, a small sphere of it in water absorbs with its most prominent peak at 1.57 eV, where its cross-section for each volume is 8.8 μm² per μm³ and ε is −0.49 + 17i for the polarisation that absorbs most. By 5 eV that cross-section has risen further, to 95. The sphere's plasmon needs ε₁ near −3.5 and a small ε₂.", "From 0.86 eV to 1.57 eV, ε₁ is negative for one polarisation and positive for another, and that is the widest of several such stretches. But to count as hyperbolic it has to be larger in size than ε₂ in both, and no such range is 0.05 eV wide. Within that stretch it comes nearest at 1.05 eV, where ε is −15 + 28i across c and 10 + 19i along c."]}, "run_times": {"this_property": ["r²SCAN single point with independent-particle optics (8 atoms, 384 k-points, 192-point k-mesh for the optics, 79 bands, k·p interpolation between the k-points): 52 s on 4 vCPUs (AMD EPYC)."]}}